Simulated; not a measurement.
{"formula": "MnRuPt6", "space_group": "C2/m", "property": "relaxed structure and formation energy", "method": {"name": "r²SCAN", "program": "our DFT code", "known_error": "On magnetic metals in our tests, it missed measured formation enthalpies by 0.08 eV per atom and volumes by 2% on average. Its competing phases and elements may have used any of our builds. Put on one zero, their energies agreed within 0.13 meV per atom in nine of ten, but about one magnetic run in fifty ended in another state."}, "notes": ["A learned potential took the relaxation's first steps, and DFT finished it. No distortion of lower symmetry was looked for, except any that an order of spins or orbitals brings, so the crystal may be unstable against one.", "The values with spin–orbit coupling rest on a further run, with no atom moved and the spins started along c. All the others leave it out. In our tests on six compounds, our DFT code and VASP differed by 0.01 eV per atom on average in the coupling's effect on the formation energy.", "The hull is built from a list of measured and predicted phases of these elements, in the same method. Most of those were relaxed by a learned potential and then loosely by DFT, which in a few left the potential's cell as it was.", "In our tests the cohesive energies of 22 transition metals missed by 0.4 eV per atom on average, and a compound carries its elements' errors in proportion.", "The states at the Fermi level are averaged over about 0.1 eV.", "A label such as Pt1 counts that element's sites, in the structure's order.", "The formation energy is relative to antiferromagnetic δ-Mn (lower in r²SCAN than its usual form), hcp Ru and fcc Pt.", "Our list of phases has no other structure of this formula, so none was compared.", "The magnetic orders were compared without spin–orbit coupling, which is strong on Ru, and can change which is lowest.", "r²SCAN can give a metal moments that are too large, or that the real one lacks, and can choose the wrong order."], "structure": {"cell": {"a": 8.768, "b": 3.915, "c": 7.82, "beta": 116.58}, "sites": [["Mn", "2a", 0, 0, 0], ["Ru", "2c", 0, 0, 0.5], ["Pt", "4i", 0.2509, 0, 0.3751], ["Pt", "4i", 0.2486, 0, 0.8748], ["Pt", "4i", 0.5001, 0, 0.2487]], "relaxed_in": "r²SCAN", "before_relaxation": {"source": "a calculated one from the Alexandria database", "space_group": "C2/m", "cell": {"a": 8.825, "b": 3.928, "c": 7.835, "beta": 116.4}, "sites": [["Mn", "2a", 0, 0, 0], ["Ru", "2c", 0, 0, 0.5], ["Pt", "4i", 0.2486, 0, 0.3739], ["Pt", "4i", 0.2494, 0, 0.8748], ["Pt", "4i", 0.4994, 0, 0.2496]]}}, "values": {"formation_energy_eV_per_atom": -0.214, "energy_above_hull_meV_per_atom": 63, "cohesive_energy_eV_per_atom": 5.66, "band_gap_eV": 0.0, "states_at_fermi_level_per_eV_per_atom": 1.0, "unenhanced_sommerfeld_coefficient_mJ_per_K2_per_mol_of_atoms": 2.36, "density_g_per_cm3": 18.35, "volume_Å3_per_atom": 15.01, "magnetic_order": "antiferromagnetic", "kind_of_order_is_decided_in_this_method": true, "net_moment_μB_per_formula_unit": 0.0, "formation_energy_with_spin_orbit_eV_per_atom": -0.202, "band_gap_with_spin_orbit_eV": 0.0, "states_at_fermi_level_with_spin_orbit_per_eV_per_atom": 1.01, "dimensions_of_bonding": 3, "is_polar": false, "nearest_neighbours_Å": {"Mn–Pt": 2.76, "Ru–Pt": 2.76}, "neighbours": {"Mn": "12 Pt (6 at 2.76, 2 at 2.77 and 4 at 2.78 Å) [cuboctahedron]", "Ru": "12 Pt (2 at 2.76, 8 at 2.77 and 2 at 2.78 Å) [cuboctahedron]", "Pt1": "3 Ru (2 at 2.77 and 1 at 2.78 Å), 8 Pt (6 at 2.77 and 2 at 2.78 Å) and 1 Mn at 2.77 Å [cuboctahedron]", "Pt2": "3 Mn (1 at 2.76 and 2 at 2.78 Å), 8 Pt (5 at 2.76 and 3 at 2.77 Å) and 1 Ru at 2.76 Å [cuboctahedron]", "Pt3": "2 Mn at 2.76 Å, 8 Pt (3 at 2.76, 3 at 2.77 and 2 at 2.78 Å) and 2 Ru at 2.77 Å [cuboctahedron]"}, "shortest_distances_of_other_pairs_Å": {"Mn–Ru": 3.91, "Mn–Mn": 3.92, "Ru–Ru": 3.92}, "lowest_mixture_of_other_formulas": [{"formula": "MnPt5", "space_group": "Cmmm", "share_of_atoms": 0.75, "formation_energy_eV_per_atom": -0.357, "structure_is_from": "Alexandria"}, {"formula": "RuPt", "space_group": "P4/nmm", "share_of_atoms": 0.25, "formation_energy_eV_per_atom": -0.037, "structure_is_from": "Alexandria"}], "energy_above_that_mixture_meV_per_atom": 63}, "run_times": {"relaxation_and_ground_state": ["The learned potential PET-OMat, first guess at the structure, which DFT may not use (8 atoms): 11 s on 4 vCPUs (Intel Xeon).", "Our DFT code, r²SCAN single point (8 atoms, 100 k-points, spin-polarised): 15 s on 4 vCPUs (AMD EPYC).", "Our DFT code, r²SCAN single point, 21 runs (spin-polarised): from 9 s (8 atoms, 400 k-points, light settings) to 77 s (32 atoms, 120 k-points, light settings) on 16 vCPUs, summing to 10 min.", "Our DFT code, r²SCAN relaxation, 5 runs (spin-polarised, 5 steps): from 19 s (8 atoms, 375 k-points) to 55 s (32 atoms, 84 k-points) on 16 vCPUs (AMD EPYC), summing to 2.5 min.", "Our DFT code, r²SCAN single point with band energies (32 atoms, 240 k-points, bands at 148 k-points, spin-polarised): 2.9 min on 16 vCPUs (AMD EPYC).", "Our DFT code, r²SCAN single point with density of states (32 atoms, 42 k-points, 336-point k-mesh for the density of states, spin-polarised): 70 s on 16 vCPUs (AMD EPYC).", "Our DFT code, r²SCAN+SOC single point with density of states (32 atoms, 42 k-points, 336-point k-mesh for the density of states): 5.8 min on 16 vCPUs (AMD EPYC).", "Together these used 6.0 vCPU-hours."]}}